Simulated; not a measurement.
{"formula": "NiSO4·H2O", "space_group": "C2/c", "property": "the elastic constants, and the bulk, shear and Young's moduli", "method": {"name": "small strains, starting from the crystal as relaxed in PBE+U (U = 6.2 eV on Ni)", "program": "our DFT code", "run_in": "PBE+U", "as_run": ["Our DFT code strained the relaxed crystal, in PBE+U."], "by_quantity": ["bulk modulus: PBE+U, Hill's mean"], "in_general": "The cell is strained slightly along each independent direction, its atoms are relaxed, and the elastic constants are read from the stresses, in the ground state's own method and magnetic order. The moduli are Hill's means for a dense polycrystal at 0 K. They say how a perfect crystal gives at first, and nothing of when it yields or breaks. Our DFT code, VASP or ABINIT gives the forces and stresses, and our own scripts fit the constants to them. Outside our DFT code they also relax the atoms, and they correct VASP's stress for its cutoff."}, "notes": ["Our DFT code strained the relaxed crystal, in PBE+U."], "values": {"bulk_modulus_in_GPa": 59, "shear_modulus_in_GPa": 32, "Young's_modulus_in_GPa": 82}, "structure": {"cell": {"a": 6.789, "b": 7.889, "c": 7.563, "beta": 115.98}, "sites": [["Ni", "4c", 0.25, 0.25, 0], ["H", "8f", 0.0904, 0.048, 0.7065], ["S", "4e", 0, 0.4152, 0.25], ["O", "4e", 0, 0.8776, 0.25], ["O", "8f", 0.0165, 0.3081, 0.0961], ["O", "8f", 0.2013, 0.474, 0.8393]], "relaxed_in": "PBE+U (U = 6.2 eV on Ni)", "starting_structure": "a measured one from the Crystallography Open Database"}, "notes_on_the_results": {"notes": ["Elastic constants in GPa (atoms relaxed under strains of about 1%, x along a and y in the plane of a and b): C₁₁ = 144, C₁₂ = 61.6, C₁₃ = 32.2, C₂₂ = 88.6, C₂₃ = 30.5, C₃₃ = 86.0, C₄₄ = 31.7, C₅₅ = 39.9, C₆₆ = 32.0, C₁₅ = −23.9, C₂₅ = −9.6, C₃₅ = −9.1, C₄₆ = 0.8.", "A polycrystal, by Hill's mean: bulk modulus 58.6 GPa, shear modulus 32.4 GPa, Young's modulus 82.0 GPa, Poisson's ratio 0.27."]}, "run_times": {"this_calculation": ["Our DFT code, PBE+U relaxation in a fixed cell for the elastic constants, 9 runs (36 atoms, 60 k-points, spin-polarised): from 21 s (5 steps) to 66 s (6 steps) on 16 vCPUs, summing to 6.6 min."]}}